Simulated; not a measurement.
{"formula": "La2Pd3Al4Ge", "space_group": "P-4m2", "property": "Bader charges", "method": {"name": "r²SCAN, with Bader's analysis of the density", "program": "our DFT code", "known_error": "In our tests on over 100 crystals, our DFT code's and VASP's mean charges of an element differed by 0.01 e in the median, and by about 0.3 e at most, in perchlorates, where our DFT code's match a calculation with all the electrons."}, "notes": ["Sites are numbered by element in the order of the structure's list, and are given only where an element's atoms differ by 0.05 e or more.", "A Bader charge is not an oxidation state: in a salt it's usually smaller, and in an alloy it also counts how the atoms share the space.", "Our own script averages the atoms' charges, and gives any maximum of the density on a bond between two like atoms of a non-metal or metalloid to those atoms.", "Electrons between the atoms, as in an electride, count as an atom's unless the density has a maximum there."], "structure": {"cell": {"a": 4.39, "c": 10.306}, "sites": [["La", "2g", 0, 0.5, 0.248], ["Pd", "1a", 0, 0, 0], ["Pd", "2g", 0, 0.5, 0.6253], ["Al", "1c", 0.5, 0.5, 0.5], ["Al", "1d", 0, 0, 0.5], ["Al", "2g", 0, 0.5, 0.8649], ["Ge", "1b", 0.5, 0.5, 0]], "relaxed_in": "r²SCAN", "starting_structure": "a calculated one from the Alexandria database"}, "values": {"mean_charges_e": {"La": 1.53, "Pd": -2.35, "Al": 1.37, "Ge": -1.48}, "charges_of_unlike_sites_e": {"Pd1": -1.67, "Pd2": -2.69}, "mean_basin_volumes_Å3": {"La": 22.2, "Pd": 29.2, "Al": 10.2, "Ge": 25.7}}, "ground_state": {"method": "r²SCAN", "program": "our DFT code", "energy_above_hull_meV_per_atom": 82, "magnetic_order": "none"}, "run_times": {"this_property": ["Our DFT code, r²SCAN single point with Bader charges (10 atoms, 432 k-points): 33 s on 4 vCPUs (AMD EPYC)."]}}